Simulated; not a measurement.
{"formula": "Li3SbO4", "space_group": "P2/c", "property": "point defect", "of": {"defect": "interstitial H"}, "method": {"name": "DD-RSH-CAM supercell at one k-point, with the atoms held where r²SCAN left them after a search in PBEsol, and corrected for its size", "program": "VASP 6.6.1, with our DFT code for the band gap and the permittivities, and pydefect 0.10.1 for the correction"}, "notes": ["Charges from +1 to −1 were calculated, in a supercell of 96 atoms whose images lie 9.9 Å apart. There, at one mean-value k-point, away from Γ, VASP relaxed twelve defect structures with PBEsol, and then, with r²SCAN, the best at each charge that the defect held. A relaxation stops, often at its first step in the second functional, once it is predicted to gain under 4 meV more in the first or 8 meV in the second, and that gain is counted. One that runs out of steps may have up to 50 meV left. The size correction (after Kumagai and Oba) uses a static permittivity of 11.6 to 14.1 by axis.", "Only its likeliest places were calculated, so a lower one may have been missed. Only the nearest neighbours are listed, so longer bonds may be left out.", "In our tests on nine oxides of Zn, Cd or main-group metals, DD-RSH-CAM's gap was always wider than the measured one, by 0.7 eV on average. So this gap may be too wide, and levels may lie nearer one edge or both than is given.", "The remaining notes are on the crystal's structure and ground state.", "The gap in r²SCAN is typically 20 to 30% too narrow, by our tests."], "caution": "Some of these results are doubtful; see the notes after them.", "values": {"host_band_gap_eV": 7.06, "stable_charges": null, "transition_levels": [{"charges": "+1/-1", "above_valence_band_eV": null, "below_conduction_band_eV": null}]}, "structure": {"cell": {"a": 5.113, "b": 6.079, "c": 5.113, "beta": 108.54}, "sites": [["Li", "2e", 0, 0.0709, 0.25], ["Li", "2e", 0, 0.6469, 0.25], ["Li", "2f", 0.5, 0.8891, 0.25], ["Sb", "2f", 0.5, 0.3555, 0.25], ["O", "4g", 0.255, 0.1386, 0.0227], ["O", "4g", 0.2762, 0.3977, 0.5061]], "relaxed_in": "r²SCAN", "starting_structure": "a measured one from the Crystallography Open Database"}, "ground_state": {"method": "r²SCAN", "program": "our DFT code", "energy_above_hull_meV_per_atom": 0, "magnetic_order": "none"}, "notes_on_the_results": {"notes": ["VASP then ran DD-RSH-CAM on five of the defect's structures and on the perfect cell, with the atoms held. Those are the states that were stable in r²SCAN or might become so, and the hybrid hasn't tested any other charge. The valence-band top is the perfect cell's highest level, moved by r²SCAN's step from its k-point to the true top, and the gap of 7.1 eV is DD-RSH-CAM's by our DFT code. These values leave out spin–orbit coupling, which hardly changes the ground state's gap. DD-RSH-CAM's share of exact exchange falls from 100% at short range to 30% at long range, which is the inverse of the crystal's electronic permittivity, and is half way between at 0.3 Å.", "As the Fermi level rises through the gap, the defect's charge seems to go from +1 to −1. (+1/−1) isn't settled: at a charge of 0, the study in r²SCAN, with self-interaction taken out, traps its electron, and the hybrid binds it less than that study does, and by under 0.6 eV if at all, on a structure from that study. Whatever that state's energy, the charges +1 and −1 cross 6.05 eV above the valence-band top and 1.01 eV below the conduction-band bottom, so the donor level is at least that deep. The charge of −1 may not be stable at all, since the state at a charge of 0 may lie lower.", "Counting from the valence-band top, the study from r²SCAN's energies, in HSE06's gap of 5.1 eV, has (+1/0) at 4.02 eV; (0/−1) unsettled at 4.93 eV. That puts (+1/0) 1.13 eV below HSE06's conduction-band bottom. That study's energy at a charge of 0 isn't plain r²SCAN's, whose self-interaction tends to spread a carrier. The trapped electron's energy is taken from its orbital, as calculated in the same structure without that carrier. Not all of that study's levels are settled.", "At a charge of +1, it has 1 O at 1.00 Å. At a charge of −1, it has 1 O at 0.98 Å.", "At a charge of −1, DD-RSH-CAM leaves a force of 1.2 eV/Å, net of any in the perfect cell, on an atom, so that state might gain up to some tenths of an eV by relaxing. With self-interaction taken out, the study in r²SCAN traps an electron 1.13 eV from the conduction-band bottom, at a charge of 0. Methods can differ by half an eV or more on such a carrier, even on one structure.", "In r²SCAN the lowest state at a charge of −1 came from the proton's own structure, and lies 0.96 eV below the best from the other starting structures. From +1 to that state the H stays bonded to O, and one Sb–O bond lengthens from 2.03 to 2.49 Å.", "These further numbers aren't settled. A state at a charge of 0 isn't counted, since a carrier is bound less than in r²SCAN with its self-interaction taken out. If it is counted, then by DD-RSH-CAM's own states, at +1, 0 and −1, the metastable (+1/0) lies 0.60 eV below the conduction-band bottom."], "on_the_method": {"known_error": "This sort of defect wasn't checked systematically, but donors' levels deeper than 0.1 eV were 0.4 eV from measured ones on average, and anion vacancies' 0.2 eV."}}, "run_times": {"this_property": ["Our DFT code, r²SCAN DFPT permittivity and Born charges with their ground state (16 atoms, 60 k-points, further k-points of its own for the field's response): 11 s on 16 vCPUs (AMD EPYC).", "Our DFT code, RPA@r²SCAN dielectric matrix at one q-point with its ground state (16 atoms, 4 k-points, 628 empty bands, 150 eV screening cutoff): 11 s on 16 vCPUs (AMD EPYC).", "Our DFT code, DD-RSH-CAM single point (16 atoms, 45 k-points): 21 s on 16 vCPUs (AMD EPYC).", "Our DFT code, DD-RSH-CAM's screened stand-in single point with band energies (16 atoms, 45 k-points, bands at 2 k-points): 94 s on 16 vCPUs (Intel Xeon).", "Our DFT code, r²SCAN single point (16 atoms, 60 k-points): 8 s on 4 vCPUs (Intel Xeon 6975P-C).", "Our DFT code, HSE06 single point with band energies (16 atoms, 45 k-points, bands at 2 k-points): 59 s on 16 vCPUs (Intel Xeon).", "Our DFT code, r²SCAN single point with band energies (16 atoms, 126 k-points, bands at 4 k-points): 13 s on 4 vCPUs (Intel Xeon 6975P-C).", "Our DFT code, r²SCAN DFPT Γ-point phonons, permittivity and Born charges with their ground state (16 atoms, 60 k-points, further k-points of its own for the field's response): 26 s on 16 vCPUs (AMD EPYC).", "pydefect, finite-size charge corrections, 20 runs: 2 to 3 s each on 4 vCPUs (AMD EPYC), summing to 49 s.", "Its runs, timed or not, include those on the perfect crystal, and the semilocal search for the defect's structures."]}}